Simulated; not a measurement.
{"formula": "K2ThCl6", "space_group": "P2_1/c", "property": "band gap", "method": {"name": "HSE06, without phonons or spin–orbit coupling, but for the values that name the coupling", "program": "dft"}, "notes": ["The change that spin–orbit coupling makes to the gap is from HSE06 made self-consistent with it.", "Coordinates of k are in the reciprocal axes of the conventional cell."], "caution": "The crystal's structure or ground state is in some doubt; see the notes after the results.", "structure": {"cell": {"a": 7.026, "b": 8.047, "c": 11.809, "beta": 122.59}, "sites": [["K", "4e", 0.2843, 0.0922, 0.7441], ["Th", "2a", 0, 0, 0], ["Cl", "4e", 0.141, 0.0381, 0.2589], ["Cl", "4e", 0.2234, 0.7101, 0.0556], ["Cl", "4e", 0.3691, 0.169, 0.0511]], "relaxed_in": "r²SCAN+rVV10", "starting_structure": "a guess, made by putting other elements into another crystal's structure, and relaxing or resizing it with learned potentials"}, "values": {"band_gap_eV": 6.6, "gap_type": "direct", "valence_top_at": "zone-boundary point k = (0.5, 0, 0)", "conduction_bottom_at": "zone-boundary point k = (0.5, 0, 0)", "least_direct_gap_eV": 6.6, "band_gap_with_spin_orbit_eV": 6.55, "gap_type_with_spin_orbit": "indirect, but nearly direct", "least_direct_gap_with_spin_orbit_eV": 6.57}, "ground_state": {"method": "r²SCAN+rVV10", "program": "dft", "energy_above_hull_meV_per_atom": 49, "band_gap_eV": 5.32, "band_gap_with_spin_orbit_eV": 5.25, "magnetic_order": "none"}, "notes_on_the_results": {"notes": ["The valence bands are as high at a point near k = (0.5, 0.25, 0), to within 0.01 eV.", "The remaining notes are on the crystal's structure and ground state.", "The crystal's relaxation moved far from the starting structure.", "The crystal lies 49 meV per atom above another structure of this formula, one from our own calculations in space group P3."], "on_the_method": {"known_error": "In our tests on 19 halides to which it gave over 6 eV, HSE06 was 2 eV narrower than the measured gap on average."}}, "run_times": {"this_property": ["HSE06 single point with band energies, 2 runs (18 atoms): 14 s (8 k-points, bands at 4 k-points) and 21 s (12 k-points, bands at 11 k-points) on 16 vCPUs (AMD EPYC).", "HSE06+SOC single point with band energies (18 atoms, 8 k-points, bands at 4 k-points): 2.2 min on 32 vCPUs (Intel Xeon).", "Together these used 79 vCPU-minutes."]}}